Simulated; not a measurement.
{"formula": "Y2InC", "space_group": "R-3m", "property": "electric field gradients and quadrupole couplings", "method": {"name": "r²SCAN", "program": "dft", "known_error": "In our tests on 74 crystals, 83 quadrupole couplings of various elements lay typically 10% from the measured ones, and within 25% four times in five, though small ones can be far off."}, "notes": ["The gradients are for atoms at rest. Vzz is the tensor's principal value of largest size. A coupling is the size of eQVzz/h, for the isotope's tabulated quadrupole moment Q (Stone, IAEA, INDC(NDS)-0833, 2021).", "Spin–orbit coupling is left out, which can move the gradients at and beside In. In our tests it moved some heavy elements' by next to nothing, and Bi's in Bi₂Se₃ by over half."], "caution": "Some of these results are doubtful; see the notes after them.", "values": {"sites": {"Y": {"Vzz_1e21_V_per_m2": 2.23, "asymmetry": 0.0}, "In": {"Vzz_1e21_V_per_m2": -31.3, "asymmetry": 0.0, "Vzz_axis": "along c", "isotope": "115In", "quadrupole_coupling_size_MHz": 584, "highest_NQR_line_MHz": 97.3}, "C": {"Vzz_1e21_V_per_m2": 0.52, "asymmetry": 0.0}}}, "structure": {"cell": {"a": 3.613, "c": 24.279}, "sites": [["Y", "6c", 0, 0, 0.2224], ["In", "3a", 0, 0, 0], ["C", "3b", 0, 0, 0.5]], "relaxed_in": "r²SCAN", "starting_structure": "a calculated one from the Alexandria database"}, "ground_state": {"method": "r²SCAN", "program": "dft", "energy_above_hull_meV_per_atom": 85, "magnetic_order": "none"}, "notes_on_the_results": {"notes": ["By Löwdin's projections, In's p orbital along the axis of Vzz holds 1.09 electrons, and the two across it 0.57 each on average. These counts move charge from anions to cations, so they compare only between sites with like neighbours, and to about 0.03 electron. In our tests such counts followed large changes of a gradient, but not always those of about 10%.", "At Y and C, a coarser mesh of k-points may change the gradient by up to a quarter, or by 0.04 × 10²¹ V/m² where it is small."]}, "run_times": {"this_property": ["r²SCAN single point with electric field gradients, 2 runs (4 atoms): 9 s (5,488 k-points) and 26 s (12,500 k-points) on 16 vCPUs (AMD EPYC).", "r²SCAN single point (4 atoms, 2,700 k-points): 17 s on 4 vCPUs (Intel Xeon).", "Together these used 10 vCPU-minutes."]}}